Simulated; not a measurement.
{"formula": "Ga4Sb3As", "space_group": "I-42m", "property": "Seebeck coefficient against doping and temperature", "of": {"carriers": "holes"}, "method": {"name": "Boltzmann equation at a constant relaxation time, on HSE06's bands with spin–orbit coupling, as our own script fitted them to its levels and r²SCAN's", "program": "The DFT code and BoltzTraP2 26.3.1", "known_error": "In our tests on 16 doped crystals with gaps under 1 eV in r²SCAN, it missed 66 measured coefficients by 20 μV/K in the median, and nine in ten by under 70."}, "notes": ["BoltzTraP2 interpolated the bands from 216 k-points that symmetry leaves distinct, and misses further points near the edges by about 1 meV.", "Each mass is that of one parabolic band with as many holes and the same conductivity or Seebeck coefficient. Those are of the holes alone, and count the undoped crystal's own among them.", "The values without an axis are for grains of all orientations side by side.", "While one sign of carrier conducts, the coefficient depends on how the relaxation time changes with energy, and not on its length. The second set of values has scattering in proportion to the density of states, which in doped crystals missed measurements by more, nearly always falling short, and sometimes had the wrong sign.", "Doping only moves the Fermi level in the static crystal's bands, which is crude at 10²¹ per cm³. Phonon drag and polarons are left out, and whether the crystal can be so doped or so heated isn't calculated.", "The remaining notes are on the crystal's structure and ground state.", "Without spin–orbit coupling, a narrow gap in r²SCAN+rVV10 of a compound of Sb, Te, Hg or Tl can be too wide as well as too narrow.", "With spin–orbit coupling a gap in r²SCAN+rVV10 is usually too narrow, so it needn't be nearer the real one than the gap without."], "caution": "Some of these results are doubtful; see the notes after them.", "values": {"net_doping_per_cm3": [1e+18, 1e+19, 1e+20, 1e+21], "seebeck_coefficient_microvolt_per_K": {"300 K": [397, 208, 73, null], "600 K": [498, 304, 137, null], "900 K": [404, 366, 189, 77]}, "seebeck_coefficient_with_scattering_by_density_of_states_microvolt_per_K": {"300 K": [333, 154, 36, null], "600 K": [429, 238, 79, null], "900 K": [150, 288, 119, 28]}, "seebeck_coefficient_by_axis_microvolt_per_K": {"a": {"300 K": [397, 208, 73, null], "600 K": [498, 304, 137, null], "900 K": [398, 366, 190, 79]}, "c": {"300 K": [397, 208, 73, null], "600 K": [498, 303, 136, null], "900 K": [418, 365, 188, 74]}}, "conductivity_over_relaxation_time_1e18_per_ohm_m_s": {"300 K": [0.088, 0.87, 7.7, null], "600 K": [0.081, 0.8, 7.4, null], "900 K": [0.09, 0.75, 7.1, 59]}, "conductivity_over_relaxation_time_by_axis_1e18_per_ohm_m_s": {"a": {"300 K": [0.088, 0.86, 7.6, null], "600 K": [0.08, 0.79, 7.3, null], "900 K": [0.09, 0.74, 7.0, 59]}, "c": {"300 K": [0.09, 0.88, 7.8, null], "600 K": [0.082, 0.81, 7.5, null], "900 K": [0.09, 0.76, 7.1, 57]}}, "undoped_seebeck_coefficient_microvolt_per_K": {"600 K": -325, "900 K": -226}, "undoped_seebeck_coefficient_with_scattering_by_density_of_states_microvolt_per_K": {"600 K": -542, "900 K": -355}, "undoped_seebeck_coefficient_by_axis_microvolt_per_K": {"a": {"600 K": -339, "900 K": -242}, "c": {"600 K": -297, "900 K": -193}}, "undoped_conductivity_over_relaxation_time_1e18_per_ohm_m_s": {"600 K": 0.003, "900 K": 0.064}, "undoped_conductivity_over_relaxation_time_by_axis_1e18_per_ohm_m_s": {"a": {"600 K": 0.003, "900 K": 0.066}, "c": {"600 K": 0.0029, "900 K": 0.06}}, "undoped_carriers_of_each_sign_per_cm3": {"600 K": 1e+16, "900 K": 2.5e+17}, "fermi_level_below_the_valence_band_top_eV": {"300 K": [-0.05, 0.02, 0.15, null], "600 K": [-0.16, -0.04, 0.13, null], "900 K": [-0.3, -0.12, 0.1, 0.49]}, "conductivity_mass_in_electron_masses": {"300 K": [0.32, 0.32, 0.37, null], "600 K": [0.35, 0.35, 0.38, null], "900 K": [0.38, 0.38, 0.4, 0.48]}, "seebeck_mass_in_electron_masses": {"300 K": [0.47, 0.48, 0.54, null], "600 K": [0.52, 0.52, 0.58, null], "900 K": [0.58, 0.58, 0.63, 0.89]}, "highest_power_factor_over_relaxation_time_1e10_W_per_m_K2_s": {"300 K": 4.4, "600 K": 16, "900 K": 35}, "doping_at_that_power_factor_per_cm3": {"300 K": 3e+19, "600 K": 1e+21, "900 K": 1e+21}, "seebeck_coefficient_at_that_power_factor_microvolt_per_K": {"300 K": 124, "600 K": 54, "900 K": 77}, "with_a_coefficient_of_at_least_100_microvolt_per_K": {"highest_power_factor_over_relaxation_time_1e10_W_per_m_K2_s": {"600 K": 15, "900 K": 33}, "doping_at_that_power_factor_per_cm3": {"600 K": 2e+20, "900 K": 5e+20}, "seebeck_coefficient_at_that_power_factor_microvolt_per_K": {"600 K": 100, "900 K": 101}}, "gap_of_these_bands_eV": 0.73}, "structure": {"cell": {"a": 5.991, "c": 11.97}, "sites": [["Ga", "8i", 0.2371, 0.2371, 0.3794], ["Sb", "2a", 0, 0, 0], ["Sb", "4d", 0, 0.5, 0.25], ["As", "2b", 0, 0, 0.5]], "relaxed_in": "r²SCAN+rVV10", "starting_structure": "a calculated one from the Open Quantum Materials Database"}, "ground_state": {"method": "r²SCAN+rVV10", "program": "dft", "energy_above_hull_meV_per_atom": 15, "magnetic_order": "none"}, "notes_on_the_results": {"notes": ["The bands are r²SCAN's, corrected by a fit to HSE06's own levels at 39 k-points. Near the edges the fit misses a point that is left out of it by about 3 meV, on average.", "The bands have a gap of 0.73 eV, against a gap of 0.33 eV in r²SCAN with spin–orbit coupling. HSE06 was made self-consistent on a thin k-mesh, which can widen a narrow gap by about 0.05 eV.", "Within 0.3 eV of their top, the valence bands have maxima at Γ (one valley, shared by 2 bands).", "The undoped crystal's own electrons and holes change the coefficient by 10 μV/K or more up to 10¹⁸ per cm³ at 900 K, and the second set's often at heavier doping and lower temperature too. Those values hang on the gap, and on giving electrons and holes the same relaxation time.", "The undoped values hang on the gap, and the coefficient above all on the assumption that electrons and holes have the same relaxation time. At 600 K they hold only for a perfect crystal, since a real one's defects can outnumber so few carriers. At 300 K the gap is too wide for the sums to give them.", "A null Seebeck coefficient at one doping is where the Fermi level would lie over 0.5 eV beyond the gap, which wasn't calculated.", "The highest power factor is sought among the dopings of 10¹⁷ to 10²¹ per cm³ that give the coefficient the carriers' own sign, and leave the Fermi level within 0.5 eV of the gap. At 600 and 900 K it is still rising at one of those limits. At 600 and 900 K its coefficient is under 100 μV/K in size, so the carriers' own conduction of heat would leave a poor thermoelectric."]}, "run_times": {"this_property": ["r²SCAN single point, 2 runs (8 atoms): 8 s (75 k-points) and 8 s (200 k-points) on 4 vCPUs (Intel Xeon 6975P-C).", "r²SCAN single point with band energies, 2 runs (8 atoms, 147 k-points): 7 s (bands at 3 k-points) and 19 s (bands at 70 k-points) on 4 vCPUs.", "r²SCAN+SOC single point with band energies, 7 runs (8 atoms, 5×5×5 k-mesh): from 9 s (bands at 16 k-points) to 57 s (bands at 89 k-points) on 16 vCPUs, summing to 2.6 min.", "r²SCAN+SOC single point with band energies (8 atoms, 5×5×5 k-mesh, bands at 1 k-point): 43 s on 4 vCPUs (Intel Xeon Platinum 8488C).", "Gaussian-process model of a hybrid's correction to the bands, 3 runs: 1 to 2 s each on 4 vCPUs (AMD EPYC), summing to 5 s.", "HSE06+SOC single point with band energies, 2 runs (8 atoms, 16 k-points, light settings): 5.0 min (bands at 15 k-points) and 5.8 min (bands at 19 k-points) on 16 vCPUs (Intel Xeon).", "BoltzTraP2, band interpolation and Boltzmann transport (8 atoms, 18 bands, 216 irreducible k-points): 14 s on 4 vCPUs (AMD EPYC).", "BoltzTraP2, band interpolation and search for valleys (8 atoms, 18 bands, 216 irreducible k-points): 10 s on 4 vCPUs (AMD EPYC).", "Together these used 3.7 vCPU-hours."]}}